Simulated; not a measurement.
{"formula": "BeSiAs2", "space_group": "I-42d", "property": "point defect", "of": {"defect": "P on Si's site"}, "method": {"name": "HSE06 supercell at one k-point, with the atoms held where r²SCAN left them after a search in PBEsol, and corrected for its size", "program": "VASP 6.6.1, with our DFT code for the band gap and the permittivities, and pydefect 0.10.1 for the correction", "known_error": "Twenty donors' levels were 0.13 eV from measured ones on average, but the eight deeper than 0.1 eV were 0.3 off and the worst 1.2."}, "notes": ["Charges from +1 to −1 were calculated, in a supercell of 48 atoms whose images lie 10.0 Å apart. There, at one mean-value k-point, away from Γ, VASP relaxed seven defect structures with PBEsol, and then, with r²SCAN, the best at each charge that the defect held. A relaxation stops, often at its first step in the second functional, once it is predicted to gain under 4 meV more in the first or 8 meV in the second, and that gain is counted. One that runs out of steps may have up to 50 meV left. The size correction (after Kumagai and Oba) uses a static permittivity of 10.5 to 10.8 by axis.", "Only the nearest neighbours are listed, so longer bonds may be left out.", "The remaining notes are on the crystal's structure and ground state.", "The gap in r²SCAN is typically 20 to 30% too narrow, by our tests."], "structure": {"cell": {"a": 5.334, "c": 10.646}, "sites": [["Be", "4a", 0, 0, 0], ["Si", "4b", 0, 0, 0.5], ["As", "8d", 0.2331, 0.25, 0.125]], "relaxed_in": "r²SCAN", "starting_structure": "a calculated one from the Materials Project"}, "values": {"host_band_gap_eV": 1.66, "stable_charges": [1, 0], "transition_levels": [{"charges": "+1/0", "above_valence_band_eV": 1.37, "below_conduction_band_eV": 0.28}]}, "ground_state": {"method": "r²SCAN", "program": "our DFT code", "energy_above_hull_meV_per_atom": 0, "magnetic_order": "none"}, "notes_on_the_results": {"notes": ["VASP then ran HSE06 on three of the defect's structures and on the perfect cell, with the atoms held. Those are the states that were stable in r²SCAN or might become so, and the hybrid hasn't tested any other charge. The valence-band top is the perfect cell's highest level, moved by r²SCAN's step from its k-point to the true top, and the gap of 1.7 eV is HSE06's by our DFT code.", "As the Fermi level rises through the gap, the defect's charge goes from +1 to 0. (+1/0) lies 1.37 eV above the valence-band top and 0.28 eV below the conduction-band bottom. No negative state was found to be stable in the gap (though the crossing (0/−1) lies only 0.08 eV inside the conduction band).", "Counting from the valence-band top, the study from r²SCAN's energies, in the same gap, has (+1/0) at 1.27 eV.", "At a charge of +1, it has 4 As at 2.36 Å, where Si had 4 As at 2.36 Å. At a charge of 0, with one unpaired electron and 69% of the atoms' spin on one P and three As, it has 4 As at 2.39 to 2.42 Å, where Si had 4 As at 2.36 Å."]}, "run_times": {"this_property": ["Our DFT code, r²SCAN single point (8 atoms, 75 k-points): 7 s on 4 vCPUs (AMD EPYC).", "Our DFT code, HSE06 single point with band energies (8 atoms, 5×5×5 k-mesh, bands at 2 k-points): 38 s on 16 vCPUs (AMD EPYC).", "Our DFT code, r²SCAN single point with band energies (8 atoms, 147 k-points, bands at 4 k-points): 8 s on 4 vCPUs (AMD EPYC).", "Our DFT code, r²SCAN DFPT Γ-point phonons, permittivity and Born charges with their ground state (8 atoms, 147 k-points, further k-points of its own for the field's response): 25 s on 16 vCPUs (AMD EPYC).", "pydefect, finite-size charge corrections, 12 runs: 2 to 3 s each on 4 vCPUs, summing to 30 s.", "Its runs, timed or not, include those on the perfect crystal, and the semilocal search for the defect's structures."]}}